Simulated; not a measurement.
{"formula": "SrMnPF", "space_group": "P4/nmm", "property": "electric field gradients and quadrupole couplings", "method": {"name": "r²SCAN", "program": "dft", "known_error": "In our tests on 74 crystals, none a known magnet or with a U, 83 quadrupole couplings lay typically 10% from the measured ones, but small ones can be far off, and in four salts with nearly degenerate d orbitals Fe's Mössbauer splittings were mostly 1.6 to 3 times too large."}, "notes": ["The gradients are for atoms at rest. Vzz is the tensor's principal value of largest size. A coupling is the size of eQVzz/h, for the isotope's tabulated quadrupole moment Q (Stone, IAEA, INDC(NDS)-0833, 2021).", "The gradients are those of the magnetic state, whose order, uneven filling of the orbitals or slight distortion can give a site a gradient or an asymmetry that the structure's symmetry forbids. Where it makes a site's atoms differ, the largest is given. An NQR line leaves out the hyperfine field of that order, which would split it.", "The remaining notes are on the crystal's structure and ground state.", "r²SCAN can choose the wrong magnetic order, or give one to a crystal that really has none."], "caution": "The crystal's structure or ground state is in some doubt; see the notes after the results.", "values": {"sites": {"Sr": {"Vzz_1e21_V_per_m2": 0.29, "asymmetry": 0.0, "isotope": "87Sr", "quadrupole_coupling_size_MHz": 2.14, "highest_NQR_line_MHz": 0.357}, "Mn": {"Vzz_1e21_V_per_m2": 2.73, "asymmetry": 0.0, "Vzz_axis": "along c", "isotope": "55Mn", "quadrupole_coupling_size_MHz": 21.7, "highest_NQR_line_MHz": 6.52}, "P": {"Vzz_1e21_V_per_m2": -1.63, "asymmetry": 0.0}, "F": {"Vzz_1e21_V_per_m2": 1.03, "asymmetry": 0.0}}}, "structure": {"origin_choice": 2, "cell": {"a": 4.038, "c": 8.968}, "sites": [["Sr", "2c", 0.25, 0.25, 0.3419], ["Mn", "2a", 0.75, 0.25, 0], ["P", "2c", 0.25, 0.25, 0.8455], ["F", "2b", 0.75, 0.25, 0.5]], "relaxed_in": "r²SCAN", "starting_structure": "a calculated one from the Materials Project"}, "ground_state": {"method": "r²SCAN", "program": "dft", "energy_above_hull_meV_per_atom": 0, "magnetic_order": "antiferromagnetic"}, "notes_on_the_results": {"notes": ["By Löwdin's projections, Mn's d orbitals hold 5.56 electrons, and dxy + dx²−y² − (dxz + dyz)/2 − dz² is +0.06, with z along the axis of Vzz. These counts move charge from anions to cations, so they compare only between sites with like neighbours, and to about 0.03 electron. A positive imbalance makes Vzz more positive, but uneven p orbitals, which aren't counted, often outweigh it.", "The remaining notes are on the crystal's structure and ground state.", "Without a U, the gap in r²SCAN of a compound with moments on an open d shell can be several times too narrow."]}, "run_times": {"this_property": ["r²SCAN single point with electric field gradients (8 atoms, 294 k-points, spin-polarised): 36 s on 4 vCPUs (AMD EPYC).", "r²SCAN single point (8 atoms, 294 k-points, spin-polarised): 45 s on 4 vCPUs (AMD EPYC).", "Together these used 5.4 vCPU-minutes."]}}